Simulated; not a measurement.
{"formula": "Ca3Ru2O7", "space_group": "Cmc2_1", "property": "barrier to an atom's migration", "of": {"atom": "Ca", "mechanism": "vacancy", "path": "the easiest"}, "method": {"name": "r²SCAN in a supercell, on paths from nudged elastic bands in the learned potential PET-OMat", "program": "The DFT code, with UPET 0.3.1 and ASE 3.30 for the paths", "known_error": "For vacancies in eight pure metals in our tests, plain r²SCAN missed measured barriers by 0.12 eV on average."}, "notes": ["The barrier is the least energy, above the lowest form of one isolated vacancy, at which the hops that were found join into an endless path. The energy to make the vacancy, its binding to other defects, and zero-point motion are left out.", "The supercell has 96 atoms and repeats every 7.7 Å, with the crystal's lattice held. The vacancy is neutral, since the crystal comes out as a metal. If the real one has a gap, its vacancy may be charged, and have another barrier.", "The potential's own figures come from structures that the learned potential PET-OMat relaxed and DFT didn't. The potential was trained on PBE.", "An element's sites are numbered in the order in which the structure lists them.", "The search follows a limited number of forms and hops, and can miss a lower path.", "Fixed settings of the search for hops, unless a run says otherwise: BFGS relaxes the defect's forms to 0.015 eV/Å or for 150 steps, whichever comes first. Each hop is first relaxed halfway along, in up to 5 of the roomiest ways past the atoms in between. Only hops that may bear on a barrier, and a few more, get a band, by one of those ways. Another way gets one only if its middle lies below that band's top, so a lower way can be missed. A band starts with 5 to 9 images between its ends, and has springs of 1 eV/Å² and the improved tangent. FIRE moves it to 0.3 eV/Å or for 25 steps, and then, with its top image climbing and looser limits for the others, to 0.04 eV/Å or for 80 steps. A band that passes a resting place is split there. A top image that hasn't settled is then moved on its own, by BFGS. A hop is given up if its ends relax to other places, if over 0.12 eV/Å is left on its top image, or if an atom jumps over 2.2 Å between images. In a larger cell BFGS relaxes each form and saddle to 0.01 eV/Å or for 110 steps, with a saddle kept from moving along its band. Any band still running 120 minutes into the search is stopped, and so is any relaxation at 180 minutes.", "Fixed settings of DFT's correction of a hop: it takes up to 10 quasi-Newton steps, which start from the potential's force constants and move no atom over 0.2 Å. They end once the next is predicted to change the energy by under 0.02 eV, or 0.06 after the last that is allowed, and that change is added. A saddle whose first forces reach 0.15 eV/Å (rms) is also tested by a step off it, if any step is left.", "The remaining notes are on the crystal's structure and ground state.", "Without a U, r²SCAN can turn an insulating oxide or halide with moments into a metal.", "r²SCAN can give a metal moments that are too large, or that the real one lacks, and can choose the wrong order."], "caution": "Some of these results are doubtful; see the notes after them.", "structure": {"cell": {"a": 19.454, "b": 5.374, "c": 5.548}, "sites": [["Ca", "4a", 0, 0.2338, 0], ["Ca", "8b", 0.1884, 0.2431, 0.1151], ["Ru", "8b", 0.0988, 0.2526, 0.5595], ["O", "4a", 0, 0.338, 0.5803], ["O", "8b", 0.0806, 0.0519, 0.2602], ["O", "8b", 0.1169, 0.4504, 0.8542], ["O", "8b", 0.1987, 0.1794, 0.5382]], "relaxed_in": "r²SCAN", "starting_structure": "a calculated one from the Materials Project"}, "values": {"barrier_eV": 1.07, "path_crosses_the_crystal": "along b", "hops_calculated_in_DFT": [{"between": "Ca2 and Ca2", "length_Å": 3.6, "direction": "in the ab plane", "saddle_above_the_lowest_form_eV": 1.07}, {"between": "Ca2 and Ca2", "length_Å": 3.67, "saddle_above_the_lowest_form_eV": 1.17}], "energy_above_the_lowest_form_eV": {"Ca2": 0.0, "Ca1": 0.23}, "neighbours_of_the_moving_atom": {"at_the_limiting_saddle": "3 O at 2.15 to 2.30 Å, 3 more O at 2.87 to 3.14 Å and 3 Ca at 3.21 to 3.71 Å", "nearest_other_atom_there": "Ru at 3.35 Å", "nearest_O_there_had_they_not_moved": "1.74 to 2.26 Å", "nearest_O_when_it_is_on_its_lattice_site": "6 at 2.28 to 2.53 Å"}, "by_the_learned_potential_alone": {"barrier_without_size_correction_eV": 1.0, "energies_along_the_limiting_hop_without_size_correction_eV": [0.0, 0.16, 0.66, 1.0, 0.84, 0.69, 0.51, 0.23, 0.01], "limiting_hop_bows_by_Å": 0.5}}, "ground_state": {"method": "r²SCAN", "program": "dft", "energy_above_hull_meV_per_atom": 8, "magnetic_order": "ferromagnetic", "kind_of_order_is_decided_in_this_method": false}, "notes_on_the_results": {"notes": ["As the potential relaxes it in this supercell, without DFT, the vacancy is lowest at Ca2. It is 0.03 eV higher at Ca1.", "The barrier isn't corrected for the strain between the defect and its periodic copies, which is often worth 0.1 eV. The potential's correction, from a cell of 288 atoms (11.1 Å), wasn't applied, since the potential misses r²SCAN's energy for a form or saddle here by over 0.2 eV.", "The supercell's net moment is 34.0 μB with the vacancy at rest, and 34.0 at the saddle. Each was started from one pattern of spins, and other states of the spins or orbitals, which weren't searched, could shift the barrier.", "On the potential's vacancy and saddle, r²SCAN found forces of 0.14 eV/Å (rms). Relaxing them in r²SCAN moved atoms by up to 0.09 Å. That took 1 step for the vacancy and 1 step for the saddle.", "Of 9 candidate hops, the potential has a finished band for 7. With no correction for the cell's size, it has the limiting hop's top at 1.00 eV. The lowest hops that this calculation left to the potential are one from Ca2 to Ca2, of 3.81 Å along ⟨011⟩, with its top at 1.74 eV; one from Ca2 to Ca2, of 3.91 Å along ⟨011⟩, at 1.78 eV; one from Ca2 to Ca1, of 3.72 Å along ⟨201⟩, at 2.69 eV. Those with no finished band include one from Ca2 to Ca1, of 4.96 Å, whose roughly relaxed middle lies at 0.03 eV (though its saddle is probably over 2.78).", "By the potential alone, on structures that it relaxed and with its size corrections, joining hops into one network in the bc plane takes 0.08 eV more than its own easiest path.", "No barrier is given for all three directions, since one candidate hop's saddle wasn't reached or wasn't sought, and the learned potential's rough energy halfway along it leaves open that this hop gives a lower path.", "To the potential this lattice is squeezed, with a mean pressure of 3.9 GPa, which can shift its own values. PET-OMat takes no spins as input, and learned mostly from parallel ones.", "In the supercell the potential has 1.00 eV for the saddle that limits its own easiest path, and on the same structures, with no atom moved, a second potential, MACE-MPA-0, has 0.82 eV.", "The remaining notes are on the crystal's structure and ground state.", "Learned potentials relaxed some other structures of this formula and put them higher, and DFT didn't calculate them, so one may still be lower.", "The magnetic order is undecided, since the lowest states are too close to rank with confidence.", "The ground state leaves out spin–orbit coupling, which is strong on Ru, and can change or remove the moments, and with them the order and any gap."]}, "run_times": {"this_property": ["The learned potential PET-OMat, relaxations and nudged elastic bands for a vacancy's hops, then single points of the smaller cell in MACE-MPA-0 (95 atoms, at least 7 paths, minima and saddles relaxed again with 287 atoms): 18 min on 16 vCPUs (AMD EPYC).", "The learned potential PET-OMat, finite-difference Hessian to precondition DFT's steps, 4 runs (95 atoms): 61 to 96 s each on 4 vCPUs (AMD EPYC), summing to 5.7 min.", "r²SCAN single point, 9 runs (95 atoms, 64 k-points, spin-polarised): 6.6 to 35 min each on 16 vCPUs, summing to 2.1 h.", "Together these used 39 vCPU-hours."]}}